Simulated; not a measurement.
{"formula": "AgIn2SbTe2", "space_group": "Cmc2_1", "property": "Seebeck coefficient against doping and temperature", "of": {"carriers": "holes"}, "method": {"name": "Boltzmann equation at a constant relaxation time, on r²SCAN's bands with spin–orbit coupling and without rVV10", "program": "The DFT code and BoltzTraP2 26.3.1", "known_error": "In our tests on 18 doped crystals with gaps under 1 eV in r²SCAN, it missed 76 measured coefficients by 24 μV/K in the median, and nine in ten by under 100."}, "notes": ["BoltzTraP2 interpolated the bands from 271 k-points that symmetry leaves distinct, and misses further points near the edges by about 3 meV.", "The undoped values hang on the gap, and the coefficient above all on the assumption that electrons and holes have the same relaxation time.", "Each mass is that of one parabolic band with as many holes and the same conductivity or Seebeck coefficient. Those are of the holes alone, and count the undoped crystal's own among them.", "While one sign of carrier conducts, the coefficient depends on how the relaxation time changes with energy, and not on its length. The second set of values has scattering in proportion to the density of states, which in doped crystals missed measurements by more, nearly always falling short, and sometimes had the wrong sign.", "The highest power factor is sought among the dopings of 10¹⁷ to 10²¹ per cm³ that give the coefficient the carriers' own sign, and leave the Fermi level within 0.5 eV of the gap.", "Doping only moves the Fermi level in the static crystal's bands, which is crude at 10²¹ per cm³. Phonon drag and polarons are left out, and whether the crystal can be so doped or so heated isn't calculated.", "The remaining notes are on the crystal's structure and ground state.", "r²SCAN+rVV10 puts Cu's and Ag's filled d levels too high, so such a compound's gap is typically 0.6 to 1.1 eV too narrow, and can close."], "caution": "Some of these results are doubtful; see the notes after them.", "structure": {"cell": {"a": 13.727, "b": 7.895, "c": 7.571}, "sites": [["Ag", "4a", 0, 0.1789, 0], ["In", "8b", 0.154, 0.3202, 0.4859], ["Sb", "4a", 0, 0.1376, 0.3532], ["Te", "8b", 0.168, 0.3369, 0.8666]], "relaxed_in": "r²SCAN+rVV10", "starting_structure": "a calculated one from the Alexandria database"}, "values": {"net_doping_per_cm3": [1e+18, 1e+19, 1e+20, 1e+21], "seebeck_coefficient_microvolt_per_K": {"300 K": [384, 244, 108, 24], "600 K": [-73, 231, 177, 52], "900 K": [-102, -6, 206, 80]}, "seebeck_coefficient_with_scattering_by_density_of_states_microvolt_per_K": {"300 K": [-71, 148, 33, -8], "600 K": [-171, -206, 50, 9], "900 K": [-116, -142, -106, 22]}, "seebeck_coefficient_by_axis_microvolt_per_K": {"a": {"300 K": [218, 229, 92, 57], "600 K": [-227, -75, 153, 105], "900 K": [-242, -238, 91, 155]}, "b": {"300 K": [385, 250, 110, 6], "600 K": [-109, 208, 172, 25], "900 K": [-157, -74, 186, 61]}, "c": {"300 K": [391, 243, 108, 28], "600 K": [-23, 259, 179, 58], "900 K": [-36, 68, 216, 83]}}, "conductivity_over_relaxation_time_1e18_per_ohm_m_s": {"300 K": [0.09, 0.78, 5.3, 24], "600 K": [0.53, 0.63, 4.3, 23], "900 K": [1.6, 1.4, 3.6, 21]}, "conductivity_over_relaxation_time_by_axis_1e18_per_ohm_m_s": {"a": {"300 K": [0.0089, 0.064, 0.39, 1.4], "600 K": [0.21, 0.092, 0.29, 1.6], "900 K": [0.7, 0.48, 0.31, 1.8]}, "b": {"300 K": [0.06, 0.53, 3.8, 15], "600 K": [0.42, 0.45, 3.0, 13], "900 K": [1.4, 1.1, 2.4, 12]}, "c": {"300 K": [0.2, 1.8, 12, 55], "600 K": [0.95, 1.4, 9.6, 53], "900 K": [2.6, 2.5, 8.1, 50]}}, "undoped_seebeck_coefficient_microvolt_per_K": {"300 K": -166, "600 K": -113, "900 K": -110}, "undoped_seebeck_coefficient_with_scattering_by_density_of_states_microvolt_per_K": {"300 K": -309, "600 K": -155, "900 K": -112}, "undoped_seebeck_coefficient_by_axis_microvolt_per_K": {"a": {"300 K": -329, "600 K": -221, "900 K": -241}, "b": {"300 K": -190, "600 K": -143, "900 K": -164}, "c": {"300 K": -126, "600 K": -72, "900 K": -46}}, "undoped_conductivity_over_relaxation_time_1e18_per_ohm_m_s": {"300 K": 0.047, "600 K": 0.6, "900 K": 1.6}, "undoped_conductivity_over_relaxation_time_by_axis_1e18_per_ohm_m_s": {"a": {"300 K": 0.017, "600 K": 0.26, "900 K": 0.73}, "b": {"300 K": 0.034, "600 K": 0.49, "900 K": 1.4}, "c": {"300 K": 0.09, "600 K": 1.0, "900 K": 2.7}}, "undoped_carriers_of_each_sign_per_cm3": {"300 K": 1.1e+17, "600 K": 1.8e+18, "900 K": 8.2e+18}, "fermi_level_below_the_valence_band_top_eV": {"300 K": [-0.07, 0.0, 0.08, 0.3], "600 K": [-0.17, -0.09, 0.04, 0.28], "900 K": [-0.21, -0.17, -0.01, 0.26]}, "conductivity_mass_in_electron_masses": {"300 K": [0.33, 0.36, 0.53, 1.2], "600 K": [0.55, 0.56, 0.66, 1.2], "900 K": [0.74, 0.75, 0.82, 1.3]}, "seebeck_mass_in_electron_masses": {"300 K": [0.62, 0.65, 0.85, 0.81], "600 K": [0.8, 0.81, 0.86, 0.89], "900 K": [0.87, 0.87, 0.89, 0.94]}, "highest_power_factor_over_relaxation_time_1e10_W_per_m_K2_s": {"300 K": 6.3, "600 K": 14, "900 K": 19}, "doping_at_that_power_factor_per_cm3": {"300 K": 7e+19, "600 K": 1e+20, "900 K": 3e+20}, "seebeck_coefficient_at_that_power_factor_microvolt_per_K": {"300 K": 126, "600 K": 157, "900 K": 153}, "gap_of_these_bands_eV": 0.18}, "ground_state": {"method": "r²SCAN+rVV10", "program": "dft", "energy_above_hull_meV_per_atom": 85, "magnetic_order": "none"}, "notes_on_the_results": {"notes": ["The undoped crystal's own electrons and holes change the coefficient by 10 μV/K or more up to 10¹⁸ per cm³ at 300 K, up to 10¹⁹ at 600 K and up to 10²⁰ at 900 K, and the second set's often at heavier doping and lower temperature too. Those values, of which some even have their sign reversed, hang on the gap, and on giving electrons and holes the same relaxation time. r²SCAN usually makes a gap too narrow. HSE06 gives these bands a gap of 0.35 eV.", "The bands have a gap of 0.18 eV, against a gap of 0.25 eV without spin–orbit coupling.", "Within 0.3 eV of their top, the valence bands have maxima at a point near k = (0.03, 0.07, 0) (one valley, in one spin–orbit branch), at a point near k = (0.33, 0, 0) (2 valleys, in one spin–orbit branch, 0.06 eV lower) and at Γ (one valley, 0.23 eV lower). Here k is in the reciprocal axes of the conventional cell. Valleys with a barrier of under 15 meV between them count as one. Where the coupling parts the spins, a valley that is named for a point may lie beside it.", "The values without an axis are for grains of all orientations side by side. It can conduct under 5% as well along a as it does at best, so the coefficient there is of little use, and a few carriers of the other sign can set it."]}, "run_times": {"this_property": ["r²SCAN single point, 2 runs (12 atoms): 17 s (3×3×3 k-mesh) and 32 s (96 k-points) on 4 vCPUs (AMD EPYC).", "r²SCAN single point with band energies (12 atoms, 72 k-points, bands at 76 k-points): 24 s on 16 vCPUs (AMD EPYC).", "r²SCAN single point with band energies, 5 runs (12 atoms, 72 k-points): from 34 s (bands at 7 k-points) to 37 s (bands at 10 k-points) on 4 vCPUs (AMD EPYC), summing to 2.9 min.", "r²SCAN+SOC single point with band energies, 4 runs (12 atoms, 48 k-points): from 29 s (bands at 24 k-points) to 2.8 min (bands at 88 k-points) on 16 vCPUs, summing to 5.8 min.", "BoltzTraP2, band interpolation and Boltzmann transport (12 atoms, 16 bands, 271 irreducible k-points): 9 s on 4 vCPUs (AMD EPYC).", "BoltzTraP2, band interpolation and search for valleys (12 atoms, 16 bands, 271 irreducible k-points): 6 s on 4 vCPUs (AMD EPYC).", "Together these used 1.9 vCPU-hours."]}}